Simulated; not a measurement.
{"formula": "Y2Sc3Sn2", "space_group": "C2/m", "property": "magnetic ground state among collinear orders", "method": {"name": "r²SCAN", "program": "dft", "known_error": "On metals with no moment on V to Ni or in an f shell in our tests, it told rightly whether a magnet has a net moment or is an antiferromagnet in 4 of 7, gave moments to 7 of 18 that have no magnetic order, and made weak magnets' moments several times too large. Its competing phases and elements may have used any of our builds. Put on one zero, their energies agreed within 0.13 meV per atom in nine of ten, but about one magnetic run in fifty ended in another state."}, "notes": ["The moments are spins alone, and a site's is that within a sphere whose radius is about 0.4 of its atom's shortest bond.", "A label such as Sc1 counts that element's sites, in the structure's order.", "The values with spin–orbit coupling rest on a further run, with no atom moved and the spins started along c. All the others leave it out.", "r²SCAN can give a metal moments that are too large, or that the real one lacks, and can choose the wrong order."], "caution": "Some of these results are doubtful; see the notes after them.", "values": {"magnetic_order": "antiferromagnetic", "kind_of_order_is_decided_in_this_method": true, "net_moment_μB_per_formula_unit": 0.0, "site_moments_μB": {"Y": [0.05, -0.05], "Sc1": [0.35, -0.35], "Sc2": [0.36, -0.36], "Sn": [0.04, -0.04]}, "with_spin_orbit": {"sizes_of_spin_moments_μB": {"Sc": 0.35}}, "without_it_on_the_same_k_points": {"sizes_of_spin_moments_μB": {"Sc": 0.35}}, "list_of_orders": [{"order": "the ground state's order (spins opposed in all of the Sc2–Sc2 pairs at 3.28 Å, none of the Sc1–Sc2 pairs at 3.37 Å and none of the Sc2–Sc2 pairs at 3.50 Å)", "energy_meV_per_magnetic_atom": -4.3}, {"order": "spins opposed in none of the Sc2–Sc2 pairs at 3.28 Å, all of the Sc1–Sc2 pairs at 3.37 Å and none of the Sc2–Sc2 pairs at 3.50 Å", "energy_meV_per_magnetic_atom": 0}, {"order": "another order (0.3 μB on only 1/3 of the Sc)", "energy_meV_per_magnetic_atom": 1.3}]}, "structure": {"cell": {"a": 11.553, "b": 4.282, "c": 8.181, "beta": 111.9}, "sites": [["Y", "4i", 0.363, 0, 0.2129], ["Sc", "2a", 0, 0, 0], ["Sc", "4i", 0.1228, 0, 0.4397], ["Sn", "4i", 0.3383, 0, 0.7913]], "relaxed_in": "r²SCAN", "starting_structure": "a calculated one from the Alexandria database"}, "ground_state": {"method": "r²SCAN", "program": "dft", "energy_above_hull_meV_per_atom": 87}, "notes_on_the_results": {"notes": ["By their coarse meshes of k-points, the list's energies can be several meV off.", "Spins are opposed in all of the Sc2–Sc2 pairs at 3.33 Å and in none of the Sc1–Sc2 pairs at 3.34 Å.", "This is the lowest state found from 14 collinear starts. The list's distances and energies, per Sc, are from rougher runs with fewer k-points, on the structure relaxed from parallel spins. With the two compared states relaxed and with the full k-points, this state lies 7.0 meV per Sc below the state that parallel spins led to. Some spins of a parallel start turned over by themselves, so there is no relaxed parallel state to compare with. The list leaves out further states, from +18.2 up."]}}